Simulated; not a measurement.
{"formula": "IrAsSe", "space_group": "Pbca", "property": "electric field gradients and quadrupole couplings", "method": {"name": "r²SCAN", "program": "dft", "known_error": "These runs use's own PAW data, which differ from the ground state's."}, "notes": ["The gradients are for atoms at rest. Vzz is the tensor's principal value of largest size. A coupling is the size of eQVzz/h, for the isotope's tabulated quadrupole moment Q (Stone, IAEA, INDC(NDS)-0833, 2021).", "Spin–orbit coupling is left out, which can move the gradients at and beside Ir. In our tests it moved some heavy elements' by next to nothing, and Bi's in Bi₂Se₃ by over half.", "The remaining notes are on the crystal's structure and ground state.", "The gap in r²SCAN is typically 20 to 30% too narrow, by our tests."], "caution": "Some of these results are doubtful; see the notes after them.", "structure": {"cell": {"a": 5.978, "b": 6.054, "c": 12.02}, "sites": [["Ir", "8c", 0.0066, 0.1816, 0.1251], ["As", "8c", 0.1251, 0.6849, 0.5672], ["Se", "8c", 0.1177, 0.0726, 0.3212]], "relaxed_in": "r²SCAN", "starting_structure": "a guess, made by putting other elements into another crystal's structure, and relaxing or resizing it with learned potentials"}, "values": {"sites": {"Ir": {"Vzz_1e21_V_per_m2": -5.03, "asymmetry": 0.85, "Vzz_axis": "at 60° to its shortest bond (to As)", "isotope": "191Ir", "quadrupole_coupling_size_MHz": 99.3, "highest_NQR_line_MHz": 55.3}, "As": {"Vzz_1e21_V_per_m2": 24.7, "asymmetry": 0.07, "isotope": "75As", "quadrupole_coupling_size_MHz": 186, "highest_NQR_line_MHz": 93.0}, "Se": {"Vzz_1e21_V_per_m2": 10.6, "asymmetry": 0.33}}}, "ground_state": {"method": "r²SCAN", "program": "dft", "energy_above_hull_meV_per_atom": 25, "magnetic_order": "none"}, "notes_on_the_results": {"notes": ["By Löwdin's projections in the DFT code, Ir's d orbitals hold 8.01 electrons, and dxy + dx²−y² − (dxz + dyz)/2 − dz² is −0.07, with z along the axis of Vzz. These counts move charge from anions to cations, so they compare only between sites with like neighbours, and to about 0.03 electron. A positive imbalance makes Vzz more positive, but uneven p orbitals, which aren't counted, often outweigh it.", "The gradient at Ir is less sure than the known error says.", "Where the asymmetry is near 1, Vzz's sign and axis say little.", "The remaining notes are on the crystal's structure and ground state.", "The crystal lies 25 meV per atom above another structure of this formula, one from OQMD in space group Pca2_1."]}, "run_times": {"this_property": ["r²SCAN single point with electric field gradients (24 atoms, 100 k-points): 52 s on 4 vCPUs (Intel Xeon).", "r²SCAN single point (24 atoms, 100 k-points): 27 s on 16 vCPUs (Intel Xeon).", "Together these used 11 vCPU-minutes."]}}